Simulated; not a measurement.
{"formula": "IrZn", "space_group": "P-6m2", "property": "orbital make-up of the electronic states", "method": {"name": "r²SCAN, with Löwdin's projections of the states", "program": "our DFT code", "known_error": "In our tests on 61 crystals, our DFT code and VASP agreed within 0.05 eV on a centre and 1 point on a share nine times in ten, but another choice of orbitals often changes a share by 10 to 60% of itself, and typically moves a centre by 0.1 eV, or by 0.3 for an early metal's d and 0.7 for a metal's p."}, "notes": ["Our DFT code projects the states on free atoms' orbitals, made orthogonal by Löwdin's method, and our own script averages over energy, so counts and shares are approximate.", "A shell's centre is the mean energy of the middle 80% of its filled states, over all its element's atoms, and its marks are the means around their 10% and 90% points. Its count includes its share of the bonds, so a formally empty shell has one too.", "In our tests against measurement (in arXiv:1505.05245 and arXiv:2007.11150), r²SCAN put the d states of Zn and Cd 1.6 to 3.2 eV too high.", "Energies are from the Fermi level, and states are counted down to −12 eV, or −17 for Zn 3d. A shell may have gaps between its marks, so its centre is a mean and needn't be a level. Weight in a distant band can pull a mark far out, and the centre too.", "Densities of states are of both spins, and are converged to about 5%, except beside narrow peaks and in dips. Those at the Fermi level are averaged over about 0.1 eV, so beside a steep edge they take in its tail.", "The rest of the states lies in shells that aren't named, such as most elements' outer s, or in no orbital, as between the atoms. Most metals' empty p shells aren't projected on, so their neighbours' counts and shares take in part of that weight.", "These states are calculated without spin–orbit coupling, which would split Ir 5d."], "caution": "The crystal's structure or ground state is in some doubt; see the notes after the results.", "values": {"filled_shells": {"Ir 5d": {"electrons_per_atom": 8.3, "centre_eV": -2.92, "lower_mark_eV": -6.0, "upper_mark_eV": -0.7}, "Zn 3d": {"electrons_per_atom": 10.0, "centre_eV": -7.38, "lower_mark_eV": -7.9, "upper_mark_eV": -6.4}}, "states_at_the_fermi_level_per_eV_per_atom": 0.37, "mean_states_per_eV_per_atom_in_ranges_from_the_fermi_level": {"−1.5 to 0 eV": 0.82, "−0.3 to 0 eV": 0.56, "0 to 0.3 eV": 0.36, "0 to 1.5 eV": 0.39}, "shares_at_the_fermi_level_percent": {"Ir 5d": 72, "Zn 3d": 2, "the rest": 27}, "states_at_the_fermi_level_per_eV_per_atom_of_its_element": {"Ir 5d": 0.53, "Zn 3d": 0.013}}, "structure": {"cell": {"a": 2.776, "c": 4.146}, "sites": [["Ir", "1a", 0, 0, 0], ["Zn", "1d", "1/3", "2/3", 0.5]], "relaxed_in": "r²SCAN", "starting_structure": "a calculated one from the Materials Project"}, "ground_state": {"method": "r²SCAN", "program": "our DFT code", "energy_above_hull_meV_per_atom": 20, "magnetic_order": "none"}, "notes_on_the_results": {"notes": ["Within 1.5 eV of the Fermi level the density of states, per eV and atom and averaged over about 0.1 eV, is highest (1.00) at −1.00 eV. Within 1.5 eV of the Fermi level it is lowest (0.36) at +0.30 eV.", "The remaining notes are on the crystal's structure and ground state.", "The crystal lies 20 meV per atom above another structure of this formula, one from OQMD in space group C2/m.", "Spin–orbit coupling takes the ground state's density of states at the Fermi level from 0.37 to 0.46 per eV per atom."]}, "run_times": {"this_property": ["Our DFT code, r²SCAN single point with density of states (2 atoms, 2,025 k-points, 11,664-point k-mesh for the density of states): 17 s on 4 vCPUs (AMD EPYC)."]}}